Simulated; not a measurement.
{"formula": "RbNdGeS4", "space_group": "P2_1/m", "property": "band gap", "method": {"name": "HSE06, without phonons or spin–orbit coupling", "program": "our DFT code", "known_error": "In our tests on six semiconductors with 4f electrons in the core, HSE06's gap was narrower than the measured one, mostly an edge of absorption, by 0.35 eV on average and by up to 0.6."}, "notes": ["HSE06's band edges were sought on its k-mesh, at points where the ground state's bands lie at or near their edges, and where its own levels pointed to a narrower gap. So a place that symmetry doesn't fix is usually taken from those bands, and is only rough.", "Real 4f levels can lie within the gap, and absorb light below it.", "Coordinates of k are in the reciprocal axes of the conventional cell.", "The remaining notes are on the crystal's structure and ground state.", "Nd is calculated as trivalent, with its 4f electrons held in the core, so their moment and levels are left out. Its PAW file is pslibrary's, regenerated with an added f projector that was set by agreement with VASP."], "structure": {"cell": {"a": 6.56, "b": 6.664, "c": 8.947, "beta": 108.23}, "sites": [["Rb", "2e", 0.2338, 0.25, 0.4367], ["Nd", "2e", 0.2693, 0.25, 0.9482], ["Ge", "2e", 0.7148, 0.25, 0.8207], ["S", "2e", 0.9146, 0.25, 0.071], ["S", "2e", 0.9112, 0.25, 0.664], ["S", "4f", 0.4907, 0.5068, 0.7848]], "relaxed_in": "r²SCAN+rVV10", "starting_structure": "a calculated one from the Alexandria database"}, "values": {"band_gap_eV": 3.12, "gap_type": "indirect", "valence_top_at": "Γ", "conduction_bottom_at": "zone-boundary point k = (0.5, 0, 0)", "least_direct_gap_eV": 3.3, "least_direct_gap_at": "near k = (0.4, 0, −0.2)"}, "ground_state": {"method": "r²SCAN+rVV10", "program": "our DFT code", "energy_above_hull_meV_per_atom": 0, "band_gap_eV": 2.51, "magnetic_order_without_4f_moments": "none"}, "run_times": {"this_property": ["Our DFT code, HSE06 single point with band energies (14 atoms, 24 k-points, bands at 4 k-points): 2.7 min on 16 vCPUs (Intel Xeon)."]}}